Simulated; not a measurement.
{"formula": "CsCu2Sc3Te6", "space_group": "C2/m", "property": "Seebeck coefficient against doping and temperature", "of": {"carriers": "holes"}, "method": {"name": "Boltzmann equation at a constant relaxation time, on r²SCAN's bands with spin–orbit coupling and without rVV10", "program": "The DFT code and BoltzTraP2 26.3.1", "known_error": "In our tests on six undoped semimetals at 300 K, it had the wrong sign in four, and missed the measured coefficients by 9 to 177 μV/K. In later tests with the DFT code on ScAs and WSi₂, whose bands overlap by over 1 eV, it had the right signs, and missed their small coefficients by up to 7 μV/K. In our tests on 18 doped crystals with gaps under 1 eV in r²SCAN, it missed 76 measured coefficients by 24 μV/K in the median, and nine in ten by under 100."}, "notes": ["BoltzTraP2 interpolated the bands from 445 k-points that symmetry leaves distinct, and misses further points near the edges by about 2 meV.", "The undoped values hang on the gap, and the coefficient above all on the assumption that electrons and holes have the same relaxation time.", "Each mass is that of one parabolic band with as many holes and the same conductivity or Seebeck coefficient. Those are of the holes alone, and count the undoped crystal's own among them.", "The values without an axis are for grains of all orientations side by side. In so low a symmetry the axes are the conductivity's principal ones, which are found anew at each doping and temperature.", "While one sign of carrier conducts, the coefficient depends on how the relaxation time changes with energy, and not on its length. The second set of values has scattering in proportion to the density of states, which in doped crystals missed measurements by more, nearly always falling short, and sometimes had the wrong sign.", "Doping only moves the Fermi level in the static crystal's bands, which is crude at 10²¹ per cm³. Phonon drag and polarons are left out, and whether the crystal can be so doped or so heated isn't calculated.", "The remaining notes are on the crystal's structure and ground state.", "r²SCAN+rVV10 puts Cu's and Ag's filled d levels too high, so such a compound's gap is typically 0.6 to 1.1 eV too narrow, and can close.", "With spin–orbit coupling a gap in r²SCAN+rVV10 is usually too narrow, so it needn't be nearer the real one than the gap without."], "caution": "Some of these results are doubtful; see the notes after them.", "structure": {"cell": {"a": 17.808, "b": 4.14, "c": 10.281, "beta": 113.4}, "sites": [["Cs", "2a", 0, 0, 0], ["Cu", "4i", 0.2744, 0, 0.0835], ["Sc", "2c", 0, 0, 0.5], ["Sc", "4i", 0.2883, 0, 0.3651], ["Te", "4i", 0.1401, 0, 0.4225], ["Te", "4i", 0.2981, 0, 0.8517], ["Te", "4i", 0.4267, 0, 0.2848]], "relaxed_in": "r²SCAN+rVV10", "starting_structure": "a calculated one from the Materials Project"}, "values": {"net_doping_per_cm3": [1e+18, 1e+19, 1e+20, 1e+21], "seebeck_coefficient_microvolt_per_K": {"300 K": [91, 148, 51, null], "600 K": [30, 69, 96, null], "900 K": [14, 29, 101, null]}, "seebeck_coefficient_with_scattering_by_density_of_states_microvolt_per_K": {"300 K": [177, 107, 8, null], "600 K": [118, 109, 31, null], "900 K": [89, 86, 50, null]}, "seebeck_coefficient_by_axis_microvolt_per_K": {"best conducting": {"300 K": [171, 156, 51, null], "600 K": [105, 124, 97, null], "900 K": [74, 84, 113, null]}, "second": {"300 K": [-45, 130, 48, null], "600 K": [-101, -42, 90, null], "900 K": [-105, -86, 64, null]}, "third": {"300 K": [76, 145, 55, null], "600 K": [47, 75, 105, null], "900 K": [63, 72, 109, null]}}, "conductivity_over_relaxation_time_1e18_per_ohm_m_s": {"300 K": [0.41, 1.1, 7.5, null], "600 K": [2.1, 2.3, 6.9, null], "900 K": [4.6, 4.7, 7.0, null]}, "conductivity_over_relaxation_time_by_axis_1e18_per_ohm_m_s": {"best conducting": {"300 K": [0.71, 2.1, 15, null], "600 K": [3.6, 4.2, 14, null], "900 K": [7.8, 8.1, 13, null]}, "second": {"300 K": [0.4, 0.81, 5.2, null], "600 K": [2.1, 2.1, 4.8, null], "900 K": [4.6, 4.5, 5.2, null]}, "third": {"300 K": [0.13, 0.33, 2.4, null], "600 K": [0.69, 0.76, 2.2, null], "900 K": [1.6, 1.6, 2.5, null]}}, "undoped_seebeck_coefficient_microvolt_per_K": {"300 K": 56, "600 K": 25, "900 K": 12}, "undoped_seebeck_coefficient_with_scattering_by_density_of_states_microvolt_per_K": {"300 K": 184, "600 K": 119, "900 K": 89}, "undoped_seebeck_coefficient_by_axis_microvolt_per_K": {"best conducting": {"300 K": 155, "600 K": 102, "900 K": 73}, "second": {"300 K": -98, "600 K": -108, "900 K": -107}, "third": {"300 K": 43, "600 K": 43, "900 K": 62}}, "undoped_conductivity_over_relaxation_time_1e18_per_ohm_m_s": {"300 K": 0.38, "600 K": 2.1, "900 K": 4.6}, "undoped_conductivity_over_relaxation_time_by_axis_1e18_per_ohm_m_s": {"best conducting": {"300 K": 0.62, "600 K": 3.5, "900 K": 7.7}, "second": {"300 K": 0.39, "600 K": 2.1, "900 K": 4.6}, "third": {"300 K": 0.12, "600 K": 0.68, "900 K": 1.6}}, "undoped_carriers_of_each_sign_per_cm3": {"300 K": 2.5e+18, "600 K": 1.7e+19, "900 K": 4.7e+19}, "fermi_level_below_the_valence_band_top_eV": {"300 K": [0.0, 0.04, 0.2, null], "600 K": [0.03, 0.04, 0.18, null], "900 K": [0.06, 0.07, 0.16, null]}, "conductivity_mass_in_electron_masses": {"300 K": [0.26, 0.27, 0.38, null], "600 K": [0.33, 0.33, 0.41, null], "900 K": [0.43, 0.43, 0.49, null]}, "seebeck_mass_in_electron_masses": {"300 K": [0.31, 0.32, 0.37, null], "600 K": [0.35, 0.35, 0.39, null], "900 K": [0.4, 0.4, 0.43, null]}, "highest_power_factor_over_relaxation_time_1e10_W_per_m_K2_s": {"300 K": 2.7, "600 K": 6.4, "900 K": 11}, "doping_at_that_power_factor_per_cm3": {"300 K": 2e+19, "600 K": 1e+20, "900 K": 3e+20}, "seebeck_coefficient_at_that_power_factor_microvolt_per_K": {"300 K": 116, "600 K": 96, "900 K": 87}, "with_a_coefficient_of_at_least_100_microvolt_per_K": {"highest_power_factor_over_relaxation_time_1e10_W_per_m_K2_s": {"600 K": 6.3, "900 K": 9.9}, "doping_at_that_power_factor_per_cm3": {"600 K": 9e+19, "900 K": 2e+20}, "seebeck_coefficient_at_that_power_factor_microvolt_per_K": {"600 K": 100, "900 K": 100}}, "gap_of_these_bands_eV": 0.08}, "ground_state": {"method": "r²SCAN+rVV10", "program": "dft", "energy_above_hull_meV_per_atom": 0, "magnetic_order": "none"}, "notes_on_the_results": {"notes": ["The undoped crystal's own electrons and holes change the coefficient by 10 μV/K or more up to 10¹⁹ per cm³ at 300 K, up to 10¹⁹ at 600 K and up to 10²⁰ at 900 K, and the second set's often at heavier doping and lower temperature too. Those values hang on the gap, and on giving electrons and holes the same relaxation time. r²SCAN usually makes a gap too narrow. HSE06 gives these bands a gap of 0.47 eV.", "The bands have a gap of 0.08 eV, against a gap of 0.21 eV without spin–orbit coupling. A narrow gap or an overlap can change much with the method, and these results with it.", "Within 0.3 eV of their top, the valence bands have maxima at Γ (one valley).", "A null Seebeck coefficient at one doping is where the Fermi level would lie over 0.5 eV beyond the gap, which wasn't calculated.", "The highest power factor is sought among the dopings of 10¹⁷ to 10²¹ per cm³ that give the coefficient the carriers' own sign, and leave the Fermi level within 0.5 eV of the gap. At 600 and 900 K its coefficient is under 100 μV/K in size, so the carriers' own conduction of heat would leave a poor thermoelectric."]}, "run_times": {"this_property": ["r²SCAN single point, 2 runs (12 atoms): 13 s (36 k-points) and 25 s (108 k-points) on 4 vCPUs (AMD EPYC).", "r²SCAN single point with band energies, 2 runs (12 atoms, 81 k-points): 14 s (bands at 35 k-points) and 15 s (bands at 131 k-points) on 16 vCPUs (AMD EPYC).", "r²SCAN+SOC single point with band energies, 5 runs (12 atoms, 60 k-points): from 12 s (bands at 14 k-points) to 2.3 min (bands at 170 k-points) on 16 vCPUs, summing to 5.7 min.", "BoltzTraP2, band interpolation and Boltzmann transport (12 atoms, 9 bands, 445 irreducible k-points): 12 s on 4 vCPUs (Intel Xeon).", "BoltzTraP2, band interpolation and search for valleys (12 atoms, 9 bands, 445 irreducible k-points): 10 s on 4 vCPUs (Intel Xeon).", "Together these used 1.7 vCPU-hours."]}}